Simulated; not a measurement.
{"fragment": "CH3CHCH3", "formula": "C3H7", "face": "Al₃Ti(110)", "about": "Part of a network of reactions for the thermal atomic layer deposition of Al3Ti on itself. The slab was cut from the crystal at rev-vdW-DF2's lattice (a = 3.833, c = 8.610 Å), and is 8.1 Å thick, with its lowest 57% of atoms held and Al outermost. In rev-vdW-DF2 it had the lowest surface energy of 23 endings of 9 low-index faces that aren't polar, each in its smallest cell, at chemical potentials midway between those of the film's equilibria with its two neighbouring solids. In rev-vdW-DF2's tests of this slab with Cl, CO and an adatom, a finer k-mesh than the energies' moved an energy of adsorption by up to 0.03 eV (1.9%), a wider cell (where the site was the same) by 0.007 eV (0.5%), and more held layers by 0.07 eV (4.5%), where the percentages are of those energies' mean size.", "method": "Plane-wave PAW DFT. rev-vdW-DF2 made the structures and vibrations, from starts that learned potentials proposed, and r²SCAN+rVV10, optB88-vdW and RPBE are single points on those structures. optB88-vdW is close kin to rev-vdW-DF2, so their agreement shows little, and RPBE has no dispersion, so it binds large fragments too weakly. A star marks what is adsorbed. Each fragment is alone in its cell on a clean face, where a film that grows is crowded and rough. Energies are electronic, with no zero-point energy unless they say so. The slab is Al66Ti18, with its lowest 48 atoms held, in a cell of 1.40 nm² by 25 Å, with a dipole correction. Its k-mesh is 2×2 shifted for structures and 3×3 shifted for energies, which are extrapolated from a Gaussian smearing of 0.2 eV. Each energy had a search for lower electronic states. rev-vdW-DF2's also tested for a magnet, and the other methods have spin only where it found one. Free molecules and solids were relaxed in rev-vdW-DF2 too, in cells and meshes of their own, and each method has one cutoff for them and the slab. Atoms count as bonded within 1.22 times the sum of their covalent radii plus 0.1 Å, and hollows of different stacking aren't told apart. Wavenumbers are with the slab held still, so by the reduced mass the stretch of a bond to one of its atoms is too low, by up to about half where that atom is much the lighter.", "search": "The learned potential PET-MAD relaxed 112 starts, which were made by docking it at random sites. It then tried 64 changes to the lowest. Another learned potential relaxed 144 more starts. DFT relaxed 5 of the proposed structures.", "known_errors": ["Against 9 binding energies of H, O and small molecules on Ru, Rh and Ir, derived from measurements, the mean absolute error was 0.33 eV (29% of the mean size) in rev-vdW-DF2, 0.49 (43%) in r²SCAN+rVV10, 0.33 (29%) in optB88-vdW and 0.29 (25%) in RPBE. In rev-vdW-DF2, all of them were too strong. RPBE's error is mostly that of NH₃ and two alkanes, which it binds too weakly or not at all. In rev-vdW-DF2, 7 differences between them of over 0.2 eV (0.61 on average) were 25% off, and 100% had the right sign. So rev-vdW-DF2 missed our pass mark (0.2 eV and 25%, with differences under 50% off and 85% right in sign). Trends between faces are barely tested. No measured case had a halogen, a precursor or a large ligand, or was on Mo or a compound.", "A random 75 early fragments were searched again, about three times as hard and from another seed. In rev-vdW-DF2 that found a state over 0.1 eV lower (3% of a mean formation energy) in 6 of them, by at most 0.8 eV. The larger ones among them had had about 50 to 65 starts on PET-MAD, where later ones have 112."], "first_starts_that_became_something_else_on_PET-MAD": {"CH3CHCH2* + H*": 1}, "formation_energy_eV": {"reaction": "3 CH4(g) → CH3CHCH3* + 2.5 H2(g)", "rev-vdW-DF2": 1.76, "r²SCAN+rVV10": 2.03, "optB88-vdW": 1.68, "RPBE": 2.58, "range": "0.90 eV, 45% of their mean size (0.35 eV without RPBE)", "signs": "agree"}, "in_rev-vdW-DF2": {"bonded": "C to 1 Al", "bonds_to_the_slab_Å": {"C5–Al(s)": [2.05]}, "own_bonds_Å": {"C1–C5": 1.53, "C5–C7": 1.53}, "bader_charge_e": -0.7, "bader_charges_e": {"C1": 0.02, "C5": -0.56, "C7": 0.02}, "work_function_eV": {"clean": 4.3, "with_it": 4.34}, "largest_move_of_a_slab_atom_Å": 0.29, "structure_Å": "C1 0.00 0.00 2.90; H2 -0.94 0.43 2.52; H3 0.81 0.70 2.64; H4 -0.06 -0.02 4.00; C5 0.27 -1.39 2.33; H6 -0.58 -2.06 2.58; C7 1.54 -2.00 2.93; H8 2.43 -1.38 2.70; H9 1.74 -3.02 2.55; H10 1.48 -2.06 4.03; Al(s) 0.30 -1.36 0.29"}, "run_times": ["a search for a fragment's poses with the learned potential PET-MAD (94 atoms): 673 s on 16 vCPUs (Intel Xeon).", "relaxations with a learned potential, and not DFT (94 atoms): 23 s on one shared H100.", "rev-vdW-DF2 relaxation of a slab, 6 runs (84 to 94 atoms): 22 to 218 s each on 16 vCPUs (AMD EPYC, Intel Xeon).", "rev-vdW-DF2 single point on a slab, with a search for lower electronic states, 3 runs (84 to 94 atoms): 16 to 256 s each on 16 vCPUs (AMD EPYC).", "r²SCAN+rVV10 single point on a slab, with a search for lower electronic states, 2 runs (84 to 94 atoms): 87 to 165 s each on 16 vCPUs (AMD EPYC, Intel Xeon).", "optB88-vdW single point on a slab, with a search for lower electronic states, 2 runs (84 to 94 atoms): 23 to 42 s each on 16 vCPUs (AMD EPYC).", "RPBE single point on a slab, with a search for lower electronic states, 2 runs (84 to 94 atoms): 21 to 44 s each on 16 vCPUs (AMD EPYC, Intel Xeon).", "rev-vdW-DF2 force constants of an adsorbate by finite differences in the DFT code, 2 runs (94 atoms): 651 to 838 s each on 16 vCPUs (AMD EPYC, Intel Xeon)."]}